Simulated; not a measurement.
{"formula": "Pd4Ag3Ga", "space_group": "I4/mmm", "property": "Bader charges", "method": {"name": "r²SCAN, with Bader's analysis of the density", "program": "our DFT code", "known_error": "In our tests on over 100 crystals, our DFT code's and VASP's mean charges of an element differed by 0.01 e in the median, and by about 0.3 e at most, in perchlorates, where our DFT code's match a calculation with all the electrons."}, "notes": ["A Bader charge is not an oxidation state: in a salt it's usually smaller, and in an alloy it also counts how the atoms share the space.", "Our own script averages the atoms' charges, and gives any maximum of the density on a bond between two like atoms of a non-metal or metalloid to those atoms.", "Electrons between the atoms, as in an electride, count as an atom's unless the density has a maximum there."], "structure": {"cell": {"a": 4.231, "c": 13.956}, "sites": [["Pd", "8g", 0, 0.5, 0.1172], ["Ag", "2a", 0, 0, 0], ["Ag", "4e", 0, 0, 0.2495], ["Ga", "2b", 0, 0, 0.5]], "relaxed_in": "r²SCAN", "starting_structure": "a calculated one from the Alexandria database"}, "values": {"mean_charges_e": {"Pd": -0.23, "Ag": 0.09, "Ga": 0.64}, "mean_basin_volumes_Å3": {"Pd": 16.5, "Ag": 15.6, "Ga": 12.3}}, "ground_state": {"method": "r²SCAN", "program": "our DFT code", "energy_above_hull_meV_per_atom": 31, "magnetic_order": "none"}, "run_times": {"this_property": ["Our DFT code, r²SCAN single point with Bader charges (8 atoms, 800 k-points): 14 s on 4 vCPUs (AMD EPYC)."]}}